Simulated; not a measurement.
{"formula": "Au8Zn2Sn", "space_group": "C2/m", "property": "Bader charges", "method": {"name": "r²SCAN, with Bader's analysis of the density", "program": "our DFT code", "known_error": "In our tests on over 100 crystals, our DFT code's and VASP's mean charges of an element differed by 0.01 e in the median, and by about 0.3 e at most, in perchlorates, where our DFT code's match a calculation with all the electrons."}, "notes": ["Sites are numbered by element in the order of the structure's list, and are given only where an element's atoms differ by 0.05 e or more.", "A Bader charge is not an oxidation state: in a salt it's usually smaller, and in an alloy it also counts how the atoms share the space.", "Our own script averages the atoms' charges, and gives any maximum of the density on a bond between two like atoms of a non-metal or metalloid to those atoms.", "Electrons between the atoms, as in an electride, count as an atom's unless the density has a maximum there.", "The values leave out spin–orbit coupling."], "structure": {"cell": {"a": 15.04, "b": 3.985, "c": 6.727, "beta": 106.22}, "sites": [["Au", "4i", 0.1035, 0, 0.4705], ["Au", "4i", 0.1759, 0, 0.9331], ["Au", "4i", 0.3326, 0, 0.7523], ["Au", "4i", 0.4637, 0, 0.2769], ["Zn", "4i", 0.2895, 0, 0.33], ["Sn", "2a", 0, 0, 0]], "relaxed_in": "r²SCAN", "starting_structure": "a calculated one from the Alexandria database"}, "values": {"mean_charges_e": {"Au": -0.28, "Zn": 0.69, "Sn": 0.85}, "charges_of_unlike_sites_e": {"Au1": -0.24, "Au2": -0.27, "Au3": -0.32, "Au4": -0.28}, "mean_basin_volumes_Å3": {"Au": 19.2, "Zn": 11.0, "Sn": 17.6}}, "ground_state": {"method": "r²SCAN", "program": "our DFT code", "energy_above_hull_meV_per_atom": 32, "magnetic_order": "none"}, "run_times": {"this_property": ["Our DFT code, r²SCAN single point with Bader charges (11 atoms, 450 k-points): 22 s on 16 vCPUs (Intel Xeon)."]}}